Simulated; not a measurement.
{"formula": "Ca2MnAu4Ga3", "space_group": "P-4m2", "property": "orbital make-up of the electronic states", "method": {"name": "r²SCAN, with Löwdin's projections of the states", "program": "our DFT code", "known_error": "In our tests on 61 crystals, our DFT code and VASP agreed within 0.05 eV on a centre and 1 point on a share nine times in ten, but another choice of orbitals often changes a share by 10 to 60% of itself, and typically moves a centre by 0.1 eV, or by 0.3 for an early metal's d and 0.7 for a metal's p."}, "notes": ["Our DFT code projects the states on free atoms' orbitals, made orthogonal by Löwdin's method, and our own script averages over energy, so counts and shares are approximate.", "A shell's centre is the mean energy of the middle 80% of its filled states, over all its element's atoms, and its marks are the means around their 10% and 90% points. Its count includes its share of the bonds, so a formally empty shell has one too.", "Energies are from the Fermi level, and states are counted down to −12 eV, or −17 for Ga 4s and Ga 4p. A shell may have gaps between its marks, so its centre is a mean and needn't be a level. Weight in a distant band can pull a mark far out, and the centre too.", "Densities of states are of both spins, and are converged to about 5%, except beside narrow peaks and in dips. Those at the Fermi level are averaged over about 0.1 eV, so beside a steep edge they take in its tail.", "The rest of the states lies in shells that aren't named, such as most elements' outer s, or in no orbital, as between the atoms. Most metals' empty p shells aren't projected on, so their neighbours' counts and shares take in part of that weight.", "The empty d shell of Ca is projected on for the shares, and not for the counts.", "The d shell of Ca is wide enough to take in part of the neighbours' states, so its weight at the Fermi level can be too high.", "These states are calculated without spin–orbit coupling, which would split Au 5d.", "The remaining notes are on the crystal's structure and ground state.", "r²SCAN can give a metal moments that are too large, or that the real one lacks, and can choose the wrong order."], "values": {"filled_shells": {"Mn 3d": {"electrons_per_atom": 5.4, "centre_eV": -3.55, "lower_mark_eV": -5.5, "upper_mark_eV": -2.0}, "Au 5d": {"electrons_per_atom": 9.6, "centre_eV": -5.21, "lower_mark_eV": -6.3, "upper_mark_eV": -3.8}, "Ga 4s": {"electrons_per_atom": 1.5, "centre_eV": -6.56, "lower_mark_eV": -9.0, "upper_mark_eV": -1.6}, "Ga 4p": {"electrons_per_atom": 2.8, "centre_eV": -3.1, "lower_mark_eV": -6.4, "upper_mark_eV": -0.4}}, "states_at_the_fermi_level_per_eV_per_atom": 0.42, "mean_states_per_eV_per_atom_in_ranges_from_the_fermi_level": {"−1.5 to 0 eV": 0.41, "−0.3 to 0 eV": 0.45, "0 to 0.3 eV": 0.44, "0 to 1.5 eV": 0.46}, "shares_at_the_fermi_level_percent": {"Ga 4p": 42, "Ca 3d": 19, "Au 5d": 9, "Mn 3d": 8, "Ga 4s": 4, "the rest": 18}, "states_at_the_fermi_level_per_eV_per_atom_of_its_element": {"Ca 3d": 0.4, "Mn 3d": 0.32, "Au 5d": 0.095, "Ga 4s": 0.053, "Ga 4p": 0.59}}, "structure": {"cell": {"a": 4.333, "c": 10.879}, "sites": [["Ca", "2g", 0, 0.5, 0.2562], ["Mn", "1a", 0, 0, 0], ["Au", "1c", 0.5, 0.5, 0.5], ["Au", "1d", 0, 0, 0.5], ["Au", "2g", 0, 0.5, 0.8598], ["Ga", "1b", 0.5, 0.5, 0], ["Ga", "2g", 0, 0.5, 0.6304]], "relaxed_in": "r²SCAN", "starting_structure": "a calculated one from the Alexandria database"}, "ground_state": {"method": "r²SCAN", "program": "our DFT code", "energy_above_hull_meV_per_atom": 42, "magnetic_order": "antiferromagnetic"}, "notes_on_the_results": {"notes": ["Within 1.5 eV of the Fermi level the density of states, per eV and atom and averaged over about 0.1 eV, is highest (0.55) at +1.05 eV. Within 1.5 eV of the Fermi level it is lowest (0.35) at −1.00 eV."]}, "run_times": {"this_property": ["Our DFT code, r²SCAN single point with density of states, 2 runs (20 atoms, 6×6×6 k-mesh, 11×11×11 k-mesh for the density of states, spin-polarised): 3.7 to 7.2 min each on 16 vCPUs.", "Of these, the runs added for the analysis of the shells (methods run: r²SCAN) used 59 vCPU-minutes.", "Of these, the runs added for the analysis of the Fermi level (methods run: r²SCAN) used 1.9 vCPU-hours.", "A calculation may also rest on runs that weren't added for it."]}}